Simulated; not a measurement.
{"formula": "W2O3(PO4)2", "space_group": "Pnma", "property": "point defect", "of": {"defect": "Ta on W's site", "site": ["W", "4c", 0.1975, 0.25, 0.597]}, "method": {"name": "DD-RSH-CAM supercell at one k-point, with the atoms held where r²SCAN left them after a search in PBEsol, and corrected for its size", "program": "VASP 6.6.1, with our DFT code for the band gap and the permittivities, and pydefect 0.10.1 for the correction", "known_error": "Four deep acceptors' levels were 0.4 to 1.2 eV deeper than measured."}, "notes": ["The remaining notes are on the crystal's structure and ground state.", "The gap in r²SCAN is typically 20 to 30% too narrow, by our tests."], "caution": "Some of these results are doubtful; see the notes after them.", "values": {"stable_charges": null, "transition_levels": null}, "structure": {"cell": {"a": 15.841, "b": 6.256, "c": 8.019}, "sites": [["W", "4c", 0.0606, 0.25, 0.2356], ["W", "4c", 0.1975, 0.25, 0.597], ["P", "4c", 0.2449, 0.25, 0.003], ["P", "4c", 0.4153, 0.25, 0.5915], ["O", "4c", 0.1043, 0.25, 0.6985], ["O", "4c", 0.1525, 0.25, 0.0399], ["O", "4c", 0.157, 0.25, 0.376], ["O", "4c", 0.2617, 0.25, 0.8148], ["O", "4c", 0.3278, 0.25, 0.5176], ["O", "4c", 0.4813, 0.25, 0.453], ["O", "4c", 0.4881, 0.25, 0.1097], ["O", "8d", 0.0683, 0.5556, 0.206], ["O", "8d", 0.2095, 0.556, 0.5818]], "relaxed_in": "r²SCAN", "starting_structure": "a calculated one from the Materials Project"}, "ground_state": {"method": "r²SCAN", "program": "our DFT code", "energy_above_hull_meV_per_atom": 0, "magnetic_order": "none"}, "notes_on_the_results": {"notes": ["Charges from +3 to −1 were calculated, in a supercell of 120 atoms whose images lie 10.2 Å apart. There, at one mean-value k-point, away from Γ, VASP relaxed 18 defect structures with PBEsol, and then, with r²SCAN, the best at each charge that the defect held. A relaxation stops, often at its first step in the second functional, once it is predicted to gain under 4 meV more in the first or 8 meV in the second, and that gain is counted. One that runs out of steps may have up to 50 meV left. The size correction (after Kumagai and Oba) uses a static permittivity of 11.0 to 12.2 by axis. Of two sites it is on the one that is lowest at a charge of −1, by 0.04 eV in PBEsol. Its other charges were started only there, and on another site its levels may differ.", "VASP then ran DD-RSH-CAM on five of the defect's structures and on the perfect cell, with the atoms held. Those are the states that were stable in r²SCAN or might become so, with any other spin that lay lowest in PBEsol but that neither of the two could hold, and the hybrid hasn't tested any other charge. The valence-band top is the perfect cell's highest level, moved by r²SCAN's step from its k-point to the true top, and the gap of 5.7 eV is DD-RSH-CAM's by our DFT code. These values leave out spin–orbit coupling, which hardly changes the ground state's gap. DD-RSH-CAM's share of exact exchange falls from 100% at short range to 28% at long range, which is the inverse of the crystal's electronic permittivity, and is half way between at 0.4 Å. Where a band edge is made of d levels whose shell isn't full, DD-RSH-CAM's gap can be far too wide: by 1 to 3 eV in the monoxides from MnO to NiO (Liu et al., 2020, J. Phys.: Condens. Matter 32, 015502). In our tests it is 0.7 eV too wide in TiO₂, whose shell is empty, and in LiCoO₂, whose cobalt has no moment, it is 6.5 eV where HSE06 gives 4.2.", "Its levels in DD-RSH-CAM aren't settled, since not every run finished soundly.", "Counting from the valence-band top, the study from r²SCAN's energies, in HSE06's gap of 4.0 eV, has (+2/+1) at 1.11 eV; (+1/0) at 1.20 eV; (0/−1) at 1.70 eV. That puts (+2/+1) 2.85 eV, (+1/0) 2.76 eV and (0/−1) 2.26 eV below HSE06's conduction-band bottom.", "These further numbers aren't settled. By DD-RSH-CAM's own states, at +2, +1, 0 and −1, (+2/0) lies 2.31 eV above the valence-band top, and (0/−1) lies 2.40 eV below the conduction-band bottom."]}, "run_times": {"this_property": ["Our DFT code, r²SCAN DFPT permittivity and Born charges with their ground state (60 atoms, 12 k-points, further k-points of its own for the field's response): 78 s on 16 vCPUs (AMD EPYC).", "Our DFT code, RPA@r²SCAN dielectric matrix at one q-point with its ground state (60 atoms, 2 k-points, 3,315 empty bands, 100 eV screening cutoff): 6.2 min on 16 vCPUs (AMD EPYC).", "Our DFT code, DD-RSH-CAM single point (60 atoms, 8 k-points): 3.9 min on 32 vCPUs (AMD EPYC).", "Our DFT code, DD-RSH-CAM's screened stand-in single point with band energies (60 atoms, 8 k-points, bands at 2 k-points): 4.7 min on 32 vCPUs (AMD EPYC).", "Our DFT code, r²SCAN single point (60 atoms, 12 k-points): 30 s on 4 vCPUs (AMD EPYC).", "Our DFT code, HSE06 single point with band energies (60 atoms, 8 k-points, bands at 2 k-points): 3.2 min on 32 vCPUs (AMD EPYC).", "Our DFT code, r²SCAN single point with band energies (60 atoms, 30 k-points, bands at 4 k-points): 20 s on 16 vCPUs (AMD EPYC).", "Our DFT code, r²SCAN DFPT Γ-point phonons, permittivity and Born charges with their ground state (60 atoms, 12 k-points, further k-points of its own for the field's response): 6.3 min on 16 vCPUs (AMD EPYC).", "pydefect, finite-size charge corrections, 22 runs: 2 to 4 s each on 4 vCPUs, summing to 62 s.", "Its runs, timed or not, include those on the perfect crystal, and the semilocal search for the defect's structures."]}}